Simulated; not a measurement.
{"formula": "K3Ta2AsSe11", "space_group": "Cc", "property": "relaxed structure and ground state", "method": {"name": "r²SCAN+D3", "program": "dft", "in_general": "The crystal is relaxed with density functional theory in a plane-wave PAW code, using r²SCAN+D3, with spin. That is r²SCAN, a meta-GGA functional, with the D3(BJ) correction for dispersion forces. DFT starts from a learned potential's guess (PET-MAD or PET-OMat) where that lies near the starting structure, and from the starting structure too where the guess goes far. A few collinear magnetic orders are tried wherever a moment survives, and the relaxation keeps the starting symmetry unless such an order lowers it. All this is at 0 K, for perfectly ordered crystals, without zero-point energy, spin–orbit coupling or a Hubbard U. D3 adds an attraction between pairs of atoms, whose strength goes by their elements and their numbers of neighbours. It is used with Becke–Johnson damping and without its three-body term. D4 has one, but its pair terms differ too, since they depend on charges and have other fitted numbers. In the binding between layers, chains or molecules, that difference outweighed the triples in about half of 38 crystals that we compared. For some elements the pairs' strength can change abruptly with the number of neighbours, which put steps of up to 75 meV per atom in the energies of their measured crystals as we scaled the cells. Such steps turned up with Cr, Mn, Fe, Co, Ni, Ge, Mo, Tc, Ru, Pd, In, Sn, W, Re, Tl and Pb, though seldom with some of them."}, "values": {"volume_Å3_per_atom": 27.55, "density_g_per_cm3": 5.04, "formation_energy_eV_per_atom": -0.852, "band_gap_eV": 1.47, "least_direct_gap_eV": 1.53, "magnetic_order": "none"}, "structure": {"cell": {"a": 14.898, "b": 12.869, "c": 9.942, "beta": 100.67}, "sites": [["K", "4a", 0, 0.0672, 0], ["K", "4a", 0.1173, 0.4168, 0.754], ["K", "4a", 0.2428, 0.0754, 0.6622], ["Ta", "4a", 0.1986, 0.2286, 0.2725], ["Ta", "4a", 0.3833, 0.2918, 0.0876], ["As", "4a", 0.4601, 0.1486, 0.8174], ["Se", "4a", 0.0373, 0.1704, 0.6742], ["Se", "4a", 0.087, 0.3116, 0.0715], ["Se", "4a", 0.1173, 0.3503, 0.426], ["Se", "4a", 0.127, 0.076, 0.3296], ["Se", "4a", 0.2029, 0.2017, 0.0125], ["Se", "4a", 0.2989, 0.4654, 0.0257], ["Se", "4a", 0.3078, 0.4063, 0.2514], ["Se", "4a", 0.3319, 0.2481, 0.4836], ["Se", "4a", 0.3682, 0.1554, 0.2946], ["Se", "4a", 0.3915, 0.3151, 0.8281], ["Se", "4a", 0.3954, 0.0917, 0.0127]], "relaxed_in": "r²SCAN+D3", "starting_structure": "a measured one from the Crystallography Open Database", "before_relaxation": {"space_group": "Cc", "cell": {"a": 14.924, "b": 12.938, "c": 9.943, "beta": 100.32}, "sites": [["K", "4a", 0, 0.0675, 0], ["K", "4a", 0.1196, 0.4193, 0.7515], ["K", "4a", 0.2468, 0.0768, 0.6657], ["Ta", "4a", 0.2014, 0.2274, 0.272], ["Ta", "4a", 0.3861, 0.2904, 0.0871], ["As", "4a", 0.4651, 0.1494, 0.818], ["Se", "4a", 0.0383, 0.1704, 0.6733], ["Se", "4a", 0.0902, 0.3098, 0.0718], ["Se", "4a", 0.1208, 0.3481, 0.4265], ["Se", "4a", 0.1297, 0.0765, 0.3289], ["Se", "4a", 0.2062, 0.2015, 0.0126], ["Se", "4a", 0.3006, 0.4625, 0.0241], ["Se", "4a", 0.3089, 0.4046, 0.2488], ["Se", "4a", 0.3337, 0.2471, 0.4821], ["Se", "4a", 0.3703, 0.1554, 0.2944], ["Se", "4a", 0.3952, 0.3136, 0.828], ["Se", "4a", 0.4006, 0.0925, 0.0125]]}}, "measured": ["Measured at an unlisted temperature: a = 14.924 Å, b = 12.938 Å, c = 9.943 Å and β = 100.32° (Do and Kanatzidis, Journal of Alloys and Compounds 381, 41, 2004; COD 1536479). The relaxed volume is 0.8% smaller. In the measured cell, the relaxed fractional coordinates put every atom within 0.05 Å of its measured place."], "notes_on_the_results": {"notes": ["Relaxed K₃Ta₂AsSe₁₁: space group Cc, 34 atoms in the primitive cell, 27.55 Å³ per atom, 5.04 g/cm³", "Neighbours: K1 has 10 Se at 3.32 to 3.88 Å [1 more Se at 4.18 Å]. K2 has 10 Se at 3.37 to 3.93 Å and 1 As at 3.91 Å [2 more Se at 4.13 to 4.22 Å]. K3 has 10 Se at 3.26 to 3.99 Å and 1 As at 3.45 Å [2 more Se at 4.46 to 4.52 Å]. Ta1 and Ta2 have 7 Se at 2.35 to 2.90 Å [distorted TaSe₇ pentagonal bipyramid]. As has 3 Se (1 at 2.38, 1 at 2.39 and 1 at 2.44 Å) and 2 K at 3.45 and 3.91 Å. Se1 and Se4 have 1 Ta at 2.35 Å and 4 K at 3.26 to 3.64 Å. Se2 has 1 Se at 2.39 Å, 1 Ta at 2.58 Å (Se–Se–Ta 64°) and 3 K (1 at 3.42, 1 at 3.54 and 1 at 3.93 Å). Se3 has 1 As at 2.39 Å, 1 Ta at 2.63 Å (As–Se–Ta 105°) and 2 K at 3.37 and 3.45 Å. Se5 has 1 Se at 2.39 Å, 2 Ta at 2.62 and 2.90 Å and 4 K at 3.47 to 3.99 Å. Se6 and Se8 have 1 Se at 2.35 to 2.37 Å, 1 Ta at 2.58 to 2.62 Å (Se–Se–Ta 63 to 64°) and 2 K at 3.28 to 3.51 Å. Se7 and Se9 have 1 Se at 2.35 to 2.37 Å, 2 Ta at 2.60 to 2.84 Å and 2 K at 3.44 to 3.92 Å. Se10 has 1 As at 2.38 Å, 1 Ta at 2.62 Å (As–Se–Ta 92°) and 2 K at 3.88 and 3.97 Å. Se11 has 1 As at 2.44 Å, 1 Ta at 2.70 Å (As–Se–Ta 89°) and 3 K (1 at 3.64, 1 at 3.71 and 1 at 3.80 Å). The shortest Ta–Ta distance is 3.67 Å.", "Formation energy: −0.852 eV per atom, from bcc K (space group Im-3m), bcc Ta (space group Im-3m), grey As (space group R-3m) and trigonal Se (space group P3_121).", "Magnetism: no moments survive from a start with parallel spins.", "Band gap (r²SCAN+D3): 1.47 eV, indirect, from a point near k = (0.4, 0, 0.38) to a point near k = (0.85, 0, −0.58). At their nearest, the two edges' k-points lie 0.20 Å⁻¹ apart. The least direct gap is 1.53 eV, at a point near k = (0.73, 0.07, −0.58). Here k is in the reciprocal axes of the conventional cell."]}, "run_times": {"this_calculation": ["The learned potential PET-MAD, first guess at the structure, which DFT may not use (34 atoms): 11 s on 4 vCPUs (Intel Xeon).", "r²SCAN+D3 single point, 2 runs (34 atoms): 19 s (12 k-points, spin-polarised) and 61 s (45 k-points) on 16 vCPUs.", "r²SCAN+D3 relaxation (34 atoms, 12 k-points, 8 steps): 57 s on 16 vCPUs (Intel Xeon).", "r²SCAN+D3 single point with band energies, 3 runs (34 atoms, 12 k-points): from 55 s (bands at 54 k-points) to 74 s (bands at 60 k-points) on 16 vCPUs (AMD EPYC), summing to 3.2 min.", "s-dftd3, D3 dispersion energies at several volumes (34 atoms): 1 s on 4 vCPUs (Intel Xeon).", "Together these used 89 vCPU-minutes."]}}